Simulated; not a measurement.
{"formula": "Tl4BiF7", "space_group": "C2/m", "property": "one free layer's structure and bands, and the energy to peel it off the crystal", "method": {"name": "r²SCAN+rVV10, with HSE06 for the gap that is marked so", "program": "dft", "known_error": "In our tests its exfoliation energies lay within the wide scatter of measurements for three crystals and 35% under the one measurement for a fourth, the gaps of 11 monolayers were on average a fifth narrower than tunnelling spectra give on a substrate (which itself narrows them), and the ionisation energies of three dichalcogenides were within 0.15 eV of the usual values on a substrate, so that with the narrow gaps their affinities came out 0.4 to 0.6 eV too large, while wide-gap BN's ionisation energy was 1.5 eV too small. Those tests were all without HSE06."}, "notes": ["Energies are for each Å² that the layer has in the crystal.", "Here k is in the reciprocal vectors of the layer's cell.", "The layer's other figures leave out spin–orbit coupling.", "The layer was relaxed with about 14 Å of vacuum between its images, keeping its symmetry, and wasn't tested for distortions or unstable vibrations.", "The space group and the ground state are the bulk crystal's, as are the sizes of the errors in the later notes, though their warnings about the method hold for the layer too.", "The remaining notes are on the crystal's structure and ground state.", "Without spin–orbit coupling, the gap in r²SCAN+rVV10 of a compound of Pb, Bi or Po can be far wider than the real one, as it is in PbTe and Bi₂Te₃.", "With spin–orbit coupling a gap in r²SCAN+rVV10 is usually too narrow, so it needn't be nearer the real one than the gap without."], "caution": "Some of these results are doubtful; see the notes after them.", "structure": {"free_layer": {"layer_group_in_its_standard_setting": "c2/m11", "cell": {"a": 4.517, "b": 8.198, "gamma": 105.99}, "columns": ["element", "x", "y", "height_Å"], "atoms": [["Tl", 0.8806, 0.7611, -2.902], ["Tl", 0.2099, 0.4197, -1.501], ["Tl", 0.7902, 0.5803, 1.501], ["Tl", 0.1194, 0.2389, 2.902], ["Bi", 0.5, 0.0, 0.0], ["F", 0.429, 0.858, -1.986], ["F", 0.6203, 0.2406, -1.179], ["F", 0.8101, 0.6202, -0.849], ["F", 0.0, 0.0, 0.0], ["F", 0.1899, 0.3797, 0.849], ["F", 0.3797, 0.7594, 1.179], ["F", 0.571, 0.142, 1.986]], "relaxed_in": "r²SCAN+rVV10"}, "bulk_crystal": {"cell": {"a": 18.526, "b": 4.509, "c": 6.265, "beta": 110.86}, "sites": [["Tl", "4i", 0.2848, 0, 0.782], ["Tl", "4i", 0.4067, 0, 0.4382], ["Bi", "2a", 0, 0, 0], ["F", "2b", 0, 0.5, 0], ["F", "4i", 0.0787, 0, 0.7969], ["F", "4i", 0.1093, 0, 0.3148], ["F", "4i", 0.276, 0, 0.165]], "relaxed_in": "r²SCAN+rVV10", "starting_structure": "a calculated one from the Alexandria database"}}, "values": {"exfoliation_energy_meV_per_Å2": null, "exfoliation_energy_without_relaxing_the_layer_meV_per_Å2": 42.3, "layer_band_gap_eV": null, "layer_spacing_in_the_crystal_Å": 5.85, "shortest_contact_between_layers_Å": 2.81}, "ground_state": {"method": "r²SCAN+rVV10", "program": "dft", "energy_above_hull_meV_per_atom": 84, "magnetic_order": "none"}, "notes_on_the_results": {"notes": ["The state of the free layer is in doubt, since its cell was still changing at our limit on its steps. So the relaxed layer's figures are unreliable, and none is given as a value. Its structure is given as its runs left it.", "The layer changes its shape when it's freed, with atoms moving by up to 1.0 Å.", "Where the edges lie is less sure than the gap, since other valleys may come close.", "In HSE06, by the DFT code, at the same positions and without spin–orbit coupling, the layer's gap is 4.70 eV, indirect by 0.14 eV. The crystal's gap in HSE06 is 3.75 eV.", "In the DFT code's r²SCAN+rVV10, the layer's gap is 3.50 eV with spin–orbit coupling and 4.08 eV without.", "The shortest contact between the crystal's layers is Tl–F, which may be partly a chemical bond, unlike those in the van der Waals crystals of our tests."]}, "run_times": {"this_property": ["r²SCAN+rVV10 single point, 6 runs (12 atoms): from 16 s (15 k-points, cell with vacuum) to 31 s (75 k-points) on 4 vCPUs (Intel Xeon), summing to 2.2 min.", "r²SCAN+rVV10 single point, 5 runs (12 atoms, 75 k-points): 6 to 12 s each on 16 vCPUs (Intel Xeon), summing to 42 s.", "r²SCAN+rVV10 relaxation in a fixed cell, 11 runs (12 atoms, 15 k-points, cell with vacuum): from 8 s (5 steps) to 30 s (9 steps) on 16 vCPUs, summing to 2.6 min.", "r²SCAN+rVV10 single point with band energies, 6 runs (12 atoms, 15 k-points, cell with vacuum): from 13 s (bands at 47 k-points) to 29 s (bands at 81 k-points) on 16 vCPUs (Intel Xeon), summing to 2.0 min.", "HSE06 single point with band energies (12 atoms, 12 k-points, bands at 7 k-points, cell with vacuum): 29 s on 32 vCPUs (Intel Xeon).", "HSE06 single point with band energies (12 atoms, 30 k-points, bands at 4 k-points): 13 s on 16 vCPUs (Intel Xeon).", "r²SCAN+rVV10+SOC single point with band energies, 2 runs (12 atoms, 12 k-points, cell with vacuum): 21 s (bands at 11 k-points) and 36 s (with a search for the band edges over many further k-points) on 16 vCPUs (Intel Xeon).", "Together these used 2.1 vCPU-hours."]}}